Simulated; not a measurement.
{"formula": "MgGe2Se3", "space_group": "Immm", "property": "Seebeck coefficient against doping and temperature", "of": {"carriers": "holes"}, "method": {"name": "Boltzmann equation at a constant relaxation time, on HSE06's bands with spin–orbit coupling, as our own script fitted them to its levels and r²SCAN's", "program": "The DFT code and BoltzTraP2 26.3.1", "known_error": "In our tests on 16 doped crystals with gaps under 1 eV in r²SCAN, it missed 66 measured coefficients by 20 μV/K in the median, and nine in ten by under 70."}, "notes": ["BoltzTraP2 interpolated the bands from 762 k-points that symmetry leaves distinct, and misses further points near the edges by about 3 meV.", "Each mass is that of one parabolic band with as many holes and the same conductivity or Seebeck coefficient. Those are of the holes alone, and count the undoped crystal's own among them.", "The values without an axis are for grains of all orientations side by side.", "While one sign of carrier conducts, the coefficient depends on how the relaxation time changes with energy, and not on its length. The second set of values has scattering in proportion to the density of states, which in doped crystals missed measurements by more, nearly always falling short, and sometimes had the wrong sign.", "Doping only moves the Fermi level in the static crystal's bands, which is crude at 10²¹ per cm³. Phonon drag and polarons are left out, and whether the crystal can be so doped or so heated isn't calculated."], "caution": "Some of these results are doubtful; see the notes after them.", "structure": {"cell": {"a": 3.962, "b": 5.588, "c": 11.849}, "sites": [["Mg", "2a", 0, 0, 0], ["Ge", "4i", 0, 0, 0.335], ["Se", "2d", 0.5, 0, 0.5], ["Se", "4j", 0.5, 0, 0.1613]], "relaxed_in": "r²SCAN", "starting_structure": "a calculated one from the Alexandria database"}, "values": {"net_doping_per_cm3": [1e+18, 1e+19, 1e+20, 1e+21], "seebeck_coefficient_microvolt_per_K": {"300 K": [379, 190, 60, null], "600 K": [473, 279, 121, 70], "900 K": [469, 348, 179, 94]}, "seebeck_coefficient_with_scattering_by_density_of_states_microvolt_per_K": {"300 K": [333, 150, 18, null], "600 K": [415, 221, 54, -16], "900 K": [441, 270, 91, -5]}, "seebeck_coefficient_by_axis_microvolt_per_K": {"a": {"300 K": [412, 220, 89, null], "600 K": [523, 328, 164, 53], "900 K": [536, 399, 217, 80]}, "b": {"300 K": [375, 186, 51, null], "600 K": [463, 268, 106, 80], "900 K": [446, 332, 164, 104]}, "c": {"300 K": [379, 190, 66, null], "600 K": [479, 286, 133, 60], "900 K": [503, 358, 189, 81]}}, "conductivity_over_relaxation_time_1e18_per_ohm_m_s": {"300 K": [0.17, 1.6, 14, null], "600 K": [0.15, 1.5, 13, 90], "900 K": [0.15, 1.3, 12, 86]}, "conductivity_over_relaxation_time_by_axis_1e18_per_ohm_m_s": {"a": {"300 K": [0.047, 0.5, 6.7, null], "600 K": [0.059, 0.61, 7.3, 71], "900 K": [0.074, 0.69, 7.5, 66]}, "b": {"300 K": [0.38, 3.7, 29, null], "600 K": [0.33, 3.2, 26, 150], "900 K": [0.31, 2.7, 23, 150]}, "c": {"300 K": [0.069, 0.67, 5.9, null], "600 K": [0.064, 0.63, 5.9, 45], "900 K": [0.065, 0.59, 5.6, 41]}}, "undoped_seebeck_coefficient_microvolt_per_K": {"600 K": -60, "900 K": -47}, "undoped_seebeck_coefficient_with_scattering_by_density_of_states_microvolt_per_K": {"600 K": 289, "900 K": 285}, "undoped_seebeck_coefficient_by_axis_microvolt_per_K": {"a": {"600 K": 43, "900 K": 81}, "b": {"600 K": -116, "900 K": -98}, "c": {"600 K": 229, "900 K": 110}}, "undoped_conductivity_over_relaxation_time_1e18_per_ohm_m_s": {"600 K": 0.0018, "900 K": 0.064}, "undoped_conductivity_over_relaxation_time_by_axis_1e18_per_ohm_m_s": {"a": {"600 K": 0.00065, "900 K": 0.028}, "b": {"600 K": 0.0042, "900 K": 0.14}, "c": {"600 K": 0.00059, "900 K": 0.023}}, "undoped_carriers_of_each_sign_per_cm3": {"600 K": 6000000000000000.0, "900 K": 2.4e+17}, "fermi_level_below_the_valence_band_top_eV": {"300 K": [-0.05, 0.02, 0.17, null], "600 K": [-0.16, -0.03, 0.15, 0.49], "900 K": [-0.29, -0.11, 0.11, 0.46]}, "conductivity_mass_in_electron_masses": {"300 K": [0.17, 0.17, 0.2, null], "600 K": [0.19, 0.19, 0.21, 0.31], "900 K": [0.21, 0.21, 0.23, 0.33]}, "seebeck_mass_in_electron_masses": {"300 K": [0.41, 0.41, 0.44, null], "600 K": [0.43, 0.43, 0.49, 1.2], "900 K": [0.49, 0.5, 0.57, 1.1]}, "highest_power_factor_over_relaxation_time_1e10_W_per_m_K2_s": {"300 K": 15, "600 K": 44, "900 K": 76}, "doping_at_that_power_factor_per_cm3": {"300 K": 9e+20, "600 K": 1e+21, "900 K": 1e+21}, "seebeck_coefficient_at_that_power_factor_microvolt_per_K": {"300 K": 42, "600 K": 70, "900 K": 94}, "with_a_coefficient_of_at_least_100_microvolt_per_K": {"highest_power_factor_over_relaxation_time_1e10_W_per_m_K2_s": {"300 K": 6.2, "600 K": 21, "900 K": 72}, "doping_at_that_power_factor_per_cm3": {"300 K": 2e+19, "600 K": 2e+20, "900 K": 8e+20}, "seebeck_coefficient_at_that_power_factor_microvolt_per_K": {"300 K": 145, "600 K": 101, "900 K": 101}}, "gap_of_these_bands_eV": 0.88}, "ground_state": {"method": "r²SCAN", "program": "dft", "energy_above_hull_meV_per_atom": 106, "magnetic_order": "none"}, "notes_on_the_results": {"notes": ["The bands are r²SCAN's, corrected by a fit to HSE06's own levels at 51 k-points. Near the edges the fit misses a point that is left out of it by about 5 meV, on average.", "The bands have a gap of 0.88 eV, against a gap of 0.67 eV in r²SCAN with spin–orbit coupling. HSE06 was made self-consistent on a thin k-mesh, which can widen a narrow gap by about 0.05 eV.", "Within 0.3 eV of their top, the valence bands have maxima at a point near k = (0, 0.58, 0) (2 valleys) and at the zone-boundary point k = (0, 0, 1) (one valley, 0.18 eV lower). Here k is in the reciprocal axes of the conventional cell. Valleys with a barrier of under 15 meV between them count as one.", "The undoped crystal's own electrons and holes change the coefficient by 10 μV/K or more up to 10¹⁸ per cm³ at 900 K, and the second set's often at heavier doping and lower temperature too. Those values hang on the gap, and on giving electrons and holes the same relaxation time.", "The undoped values hang on the gap, and the coefficient above all on the assumption that electrons and holes have the same relaxation time. At 600 and 900 K the two sets disagree even in its sign, so the bands alone don't settle it. At 600 K they hold only for a perfect crystal, since a real one's defects can outnumber so few carriers. At 300 K the gap is too wide for the sums to give them.", "A null Seebeck coefficient at one doping is where the Fermi level would lie over 0.5 eV beyond the gap, which wasn't calculated.", "The highest power factor is sought among the dopings of 10¹⁷ to 10²¹ per cm³ that give the coefficient the carriers' own sign, and leave the Fermi level within 0.5 eV of the gap. At 300, 600 and 900 K it is still rising at one of those limits. At 300, 600 and 900 K its coefficient is under 100 μV/K in size, so the carriers' own conduction of heat would leave a poor thermoelectric.", "The remaining notes are on the crystal's structure and ground state.", "At its size, the gap in r²SCAN is typically 20 to 40% too narrow, by our tests, and can be under half the real one."]}, "run_times": {"this_property": ["r²SCAN+SOC single point with band energies, 9 runs (6 atoms, 144 k-points): from 11 s (bands at 17 k-points) to 29 s (bands at 133 k-points) on 16 vCPUs (Intel Xeon), summing to 3.2 min.", "r²SCAN+SOC single point with band energies, 2 runs (6 atoms, 144 k-points, bands at 12 k-points): 22 to 28 s each on 4 vCPUs (Intel Xeon).", "Gaussian-process model of a hybrid's correction to the bands, 3 runs: 2 to 3 s each on 4 vCPUs (AMD EPYC), summing to 7 s.", "HSE06+SOC single point with band energies, 2 runs (6 atoms, 36 k-points, light settings): 60 s (bands at 17 k-points) and 90 s (bands at 22 k-points) on 16 vCPUs (Intel Xeon).", "BoltzTraP2, band interpolation and Boltzmann transport (6 atoms, 6 bands, 762 irreducible k-points): 38 s on 4 vCPUs (AMD EPYC).", "BoltzTraP2, band interpolation and search for valleys (6 atoms, 6 bands, 762 irreducible k-points): 29 s on 4 vCPUs (AMD EPYC).", "Together these used 99 vCPU-minutes."]}}